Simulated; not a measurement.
{"step": "Si–H → bare Si + H on a nearby anion, in a cell of charge +1", "site": "a dangling bond on Si, backed by three O", "place": "4.6 Å into the amorphous SiO₂ from interface 1, the Si face, (0001), of 4H-SiC under SiO₂", "stack": "SiO₂ on the polar faces of 4H-SiC", "series": ["H that leaves one passivated site, to end on a nearby anion (at H189, a dangling bond on Si, backed by three O) in a stack of SiO₂ on the polar faces of 4H-SiC, by the charge", "the step X–H → bare X + H on a nearby anion, in a cell of charge +1 (X is the site's own atom), at the dangling bonds in a stack of SiO₂ on the polar faces of 4H-SiC"], "model": "The clean cell has 282 atoms and is 11.1 × 11.1 Å in the plane. It repeats 15 Å of 4H-SiC and 11 Å of amorphous SiO₂, with no vacuum. In the plane the 4H-SiC has r²SCAN's lattice constant (a = 3.078 Å). The film is one small, fully bonded network of about 2.2 g/cm³, which stands in for the glass. Interface 1 has 11 Si–O bonds to the film, with one C adatom on three Si. Interface 2 has eight C–Si and three C–O bonds to the film. The cell is one of 48 networks that were annealed by switching bonds under a model of springs, with eight H atoms on chosen sorts of site. The learned potential PET-MAD relaxed the lowest, and r²SCAN chose among eight for a low energy, a clean gap, a small field in the channel and a usual density. The cell was aged until 47 anneals and pushes with PET-MAD proposed nothing that r²SCAN put 0.01 eV lower. r²SCAN then relaxed its atoms and its period. A real interface has many local structures, and this is only one.", "method": "Plane-wave PAW DFT in our DFT code, with waves that fade out about a cutoff of 510 eV and end at 561, the one k-point (¼, ¼, ¼) and 0.01 eV of Gaussian smearing. A model of springs sketched routes for this step, with its possible partners and the sides from which they meet. A learned potential followed those, and proposed 4 routes. The meta-GGA r²SCAN took a single point at each one's top, and relaxed the ends of each, with all atoms free in a fixed lattice. It ran a climbing-image nudged elastic band of five inner images on 1 of them. The screened hybrid HSE06 then relaxed that route's ends and band again. The values in the double range-separated hybrid HISS are single points on HSE06's structures. A charge's periodic images are removed by this study's own solution of Komsa and Pasquarello's model for layered dielectrics. A band edge is the bulk's in the same functional, lined up by the potential in its layer. Every functional's start, top and end were solved with a search for lower electronic states. This is one step at one site of one model, and another mechanism can be lower. The energies have no vibrations, tunnelling or temperature.", "known_errors": "Against 10 measured activation energies of H₂'s reaction with dangling bonds and of the H's loss, with zero-point terms, HSE06 was 0.35 eV off on average (16% of their size). That missed our marks, but beat predicting no change between like cases. The others' mean misses were: HISS 0.36 eV (17%), r²SCAN 0.39 eV (18%). At the Si and Ge of a channel, its barriers counted from H₂ in the gas were on average 0.33 eV too low (21%), and its energies to free an H atom 0.48 eV too high (18%). Some of the measured barriers count from H₂ dissolved in the oxide, which could move that first error by 0.1 eV (6%) either way. Those are all in Si, SiGe, SiC or SiO₂, and no other material's, passivant's or step's energy was checked. This stack's HSE06 barrier for holes from 4H-SiC into amorphous SiO₂, at its (0001) face, is 0.64 eV (23%) under the median of 4 laboratories' measurements, which span 1.1 eV. This stack's HSE06 barrier for electrons from the valence edge of 4H-SiC into amorphous SiO₂, at its (0001) face, is 0.72 eV (12%) under one laboratory's measurement. In 162 cases drawn at random, a wider search from another seed found a top over 0.1 eV lower in r²SCAN for 11, by up to 1.05 eV (65% of its barrier). In 124 cases, VASP's r²SCAN barrier on the same structures differed by 0.01 eV on average (0.9%).", "notes": ["In r²SCAN another route's end, with the products placed otherwise, lies 0.41 eV under this one's, so the barrier from there is that much higher.", "In HSE06, HISS and r²SCAN the start has a hole in the stack's own bands, or on atoms further from the site. Its energy then may depend on this thin cell, so no barrier or reaction energy uses it."], "conventions": "The reaction energy is the end's less the start's. Each is this route's own local minimum, with the reactants or the products side by side, and their lowest form can lie well under it. Atoms keep their numbers in the clean stack, but for added ones and the site's own H, which follow those, and z runs across the layers. Each near atom is given in one periodic image, so a bond may cross the cell's edge. An IAO charge is an atom's charge in our DFT code's intrinsic atomic orbitals. This thin cell's gap is wider than the bulk's, so it can hold a carrier on atoms that it would leave in a thick layer.", "bonds_in_HSE06": {"broken": ["Si188–H283"], "formed": ["O248–H283"]}, "reverse_barrier_eV": {"HSE06": 0.65, "HISS": 0.77, "r²SCAN": 0.5}, "eV over the neutral passivated site alone and a hole at the valence edge of 4H-SiC": {"top": {"HSE06": 2.54, "HISS": 2.46, "r²SCAN": 2.84}, "end": {"HSE06": 1.9, "HISS": 1.69, "r²SCAN": 2.34}}, "paths": {"HSE06": {"distance_along_it_angstrom": [0.0, 0.69, 1.36, 2.06, 2.62, 3.44, 4.12], "uncorrected_energy_eV": [0.0, 0.26, 2.11, 1.67, 1.68, 1.57, 1.46], "lengths_angstrom": {"Si188–H283": [1.46, 1.45, 1.69, 2.08, 2.15, 2.49, 2.97], "O248–H283": [2.86, 2.32, 1.56, 1.01, 0.98, 0.98, 1.0]}}, "r²SCAN": {"distance_along_it_angstrom": [0.0, 0.67, 1.5, 2.11, 2.73, 3.38, 4.01], "uncorrected_energy_eV": [0.0, 0.25, 2.4, 2.06, 2.11, 2.0, 1.89], "lengths_angstrom": {"Si188–H283": [1.46, 1.45, 1.73, 2.11, 2.2, 2.53, 2.98], "O248–H283": [2.86, 2.34, 1.39, 1.01, 0.98, 0.98, 1.0]}}}, "hydrogen's_vibrations_in_r²SCAN": {"moving_atoms_with_all_others_held": ["H283"], "harmonic_modes_per_cm": {"start": [817, 849, 2308], "top": ["1990i", 835, 1351], "end": [640, 1280, 2883]}, "zero_point_energy_to_add_eV": {"barrier": {"H": -0.111, "D": -0.078}, "reverse_barrier": {"H": -0.162, "D": -0.115}, "reaction_energy": {"H": 0.051, "D": 0.036}}}, "rates": {"about": "Estimates as (kT/h) exp(−barrier/kT), with any zero-point term above, and with no entropy or tunnelling. They are for atoms that already lie as at that end, so the supply of a reactant isn't in them. A barrier under 0.15 eV has none, nor has a path with no top between its ends, or an end that is held or that lies over a dip. The isotope ratio is from the harmonic partition functions of the modes above. An error of 0.1 eV is a factor of 18 at 125 °C, and of 6 at 400 °C.", "reverse at 125 °C": {"log10_per_second": {"HSE06": 6.7, "HISS": 5.2, "r²SCAN": 8.6}, "spread_in_decades": 3.4, "rate_over_that_with_D_for_every_moving_H": 4.2}, "reverse at 400 °C": {"log10_per_second": {"HSE06": 9.5, "HISS": 8.6, "r²SCAN": 10.6}, "spread_in_decades": 2.0, "rate_over_that_with_D_for_every_moving_H": 2.4}}, "electrons_in_HSE06": {"gap of 4H-SiC, eV": 3.13, "start": {"iao_charges": {"H283": -0.15, "Si188": 1.55, "O248": -0.94}, "hirshfeld_spins": {"C14": 0.02, "C3": 0.02, "C133": 0.02, "C92": 0.01}}, "top": {"iao_charges": {"H283": 0.1, "Si188": 1.66, "O248": -0.82}, "hirshfeld_spins": {"H283": 0.27, "Si188": 0.23, "O248": 0.21, "O274": 0.07}, "localised orbitals over the valence edge of 4H-SiC": [{"eV": -0.43, "spin": "down", "filling": 0.04, "largest_shares": {"H283": 0.41, "O248": 0.19, "Si188": 0.14, "O274": 0.07}}]}, "end": {"iao_charges": {"H283": 0.4, "Si188": 1.39, "O248": -0.77}, "hirshfeld_spins": {"Si188": 0.69}, "localised orbitals over the valence edge of 4H-SiC": [{"eV": -0.73, "spin": "up", "filling": 1.0, "largest_shares": {"Si188": 0.54}}, {"eV": 2.74, "spin": "down", "filling": 0.0, "largest_shares": {"Si188": 0.59}}]}}, "ends_in_HSE06": {"start": [{"atom": "H283", "bonds_angstrom": {"Si188": 1.459}}, {"atom": "Si188", "bonds_angstrom": {"H283": 1.459, "O274": 1.61, "O276": 1.618, "O224": 1.662}, "bond_angles_degrees": [105.3, 107.1, 108.0, 110.5, 112.6, 113.0]}, {"atom": "O248", "bonds_angstrom": {"Si211": 1.612, "Si205": 1.612}, "bond_angles_degrees": [124.8]}], "end": [{"atom": "H283", "bonds_angstrom": {"O248": 1.001}}, {"atom": "Si188", "bonds_angstrom": {"O276": 1.612, "O274": 1.623, "O224": 1.675}, "bond_angles_degrees": [103.4, 105.6, 110.8]}, {"atom": "O248", "bonds_angstrom": {"H283": 1.001, "Si211": 1.708, "Si205": 1.712}, "bond_angles_degrees": [107.0, 124.6, 125.4]}]}, "near_atoms_in_HSE06_angstrom": {"start": {"H283": [0.31, 0.47, 0.89], "O248": [-0.64, -0.9, -1.44], "Si188": [1.36, -0.43, 0.42], "O224": [1.75, -0.19, -1.18], "O274": [0.96, -1.98, 0.58], "Si205": [0.67, -0.55, -2.31], "Si211": [-2.12, -0.33, -1.73], "O235": [0.01, 2.73, -1.04], "O276": [2.7, -0.24, 1.3], "O259": [-2.08, -0.81, 2.04], "O264": [-2.08, 1.29, -1.75], "O281": [-3.01, -0.87, -0.5], "O280": [-1.53, -2.86, 0.44], "Si193": [-2.64, -1.75, 0.82], "Si199": [0.03, -3.25, 0.31], "O257": [0.28, 0.7, -3.28], "O245": [2.26, 2.61, 0.21], "O230": [1.0, -1.83, -3.24], "O226": [-2.53, -0.98, -3.17], "O232": [0.37, -4.0, -1.09], "Si203": [4.17, -0.39, 0.65], "O244": [4.19, -1.68, -0.33]}, "top, those over 0.1 Å from the start": {"H283": [0.0, 0.0, 0.0], "O248": [-0.56, -0.67, -1.3], "Si188": [1.55, -0.64, 0.22], "O224": [1.89, -0.28, -1.32], "O274": [1.04, -2.09, 0.53], "O230": [0.86, -1.85, -3.25], "O226": [-2.35, -1.01, -3.14], "O244": [4.08, -1.67, -0.24]}, "end, those over 0.1 Å from the start": {"H283": [-0.85, -1.72, -0.95], "O274": [1.05, -2.01, 0.53], "Si211": [-2.26, -0.23, -1.8], "O280": [-1.4, -2.66, 0.22], "Si199": [0.12, -3.29, 0.36], "O232": [0.44, -4.09, -0.99]}}, "run_times": ["r²SCAN relaxation in our DFT code (282 atoms): 48 s on 16 vCPUs (AMD EPYC).", "r²SCAN single point with a search for lower states in our DFT code, 4 runs (282 atoms): 100 to 741 s each on 16 vCPUs (AMD EPYC, Intel Xeon, Intel Xeon 6975P-C).", "sketches of the reaction's routes from a model of springs: 5 s on 2 vCPUs (AMD EPYC).", "searches for saddles and their ends with a learned potential, and not DFT (282 atoms): 38 s on one shared H100.", "r²SCAN single point in our DFT code, 4 runs (282 atoms): 116 to 221 s each on 16 vCPUs (AMD EPYC, Intel Xeon).", "r²SCAN relaxation of a reaction's end in our DFT code, 8 runs (282 atoms): 141 to 480 s each on 16 vCPUs (AMD EPYC, Intel Xeon, Intel Xeon 6975P-C).", "r²SCAN elastic band in our DFT code (282 atoms): 7,214 s on 16 vCPUs (Intel Xeon).", "HSE06 relaxation in our DFT code (282 atoms): 221 s on 16 vCPUs (AMD EPYC).", "HSE06 single point with a search for lower states in our DFT code (282 atoms): 29 s on one H200.", "HSE06 relaxation of a reaction's end in our DFT code, 2 runs (282 atoms): 940 to 999 s each on 16 vCPUs (Intel Xeon, Intel Xeon 6975P-C).", "HSE06 elastic band in our DFT code (282 atoms): 8,929 s on 32 vCPUs (AMD EPYC).", "HSE06 single point with a search for lower states in our DFT code, 3 runs (282 atoms): 33 to 107 s each on one H100.", "HISS single point with a search for lower states in our DFT code, 3 runs (282 atoms): 45 to 63 s each on one H100.", "HISS single point with a search for lower states in our DFT code (282 atoms): 53 s on one H200.", "r²SCAN displacements of hydrogen in our DFT code, 3 runs (282 atoms): 432 to 864 s each on 16 vCPUs (AMD EPYC 9755, Intel Xeon 6975P-C)."]}